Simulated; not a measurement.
{"formula": "Ti3IrO", "space_group": "Cmcm", "property": "electric field gradients and quadrupole couplings", "method": {"name": "r²SCAN", "program": "dft", "known_error": "These runs use's own PAW data, which differ from the ground state's."}, "notes": ["The gradients are for atoms at rest. Vzz is the tensor's principal value of largest size. A coupling is the size of eQVzz/h, for the isotope's tabulated quadrupole moment Q (Stone, IAEA, INDC(NDS)-0833, 2021). A site's number counts its element's sites in the structure's order.", "Spin–orbit coupling is left out, which can move the gradients at and beside Ir. In our tests it moved some heavy elements' by next to nothing, and Bi's in Bi₂Se₃ by over half."], "caution": "Some of these results are doubtful; see the notes after them.", "structure": {"cell": {"a": 2.993, "b": 10.837, "c": 8.277}, "sites": [["Ti", "4c", 0, 0.0438, 0.25], ["Ti", "8f", 0, 0.3689, 0.0515], ["Ir", "4c", 0, 0.7458, 0.25], ["O", "4a", 0, 0, 0]], "relaxed_in": "r²SCAN", "starting_structure": "a calculated one from the Open Quantum Materials Database"}, "values": {"sites": {"Ti1": {"Vzz_1e21_V_per_m2": -3.56, "asymmetry": 0.8, "isotope": "49Ti", "quadrupole_coupling_size_MHz": 21.3, "highest_NQR_line_MHz": 4.25}, "Ti2": {"Vzz_1e21_V_per_m2": -1.6, "asymmetry": 0.14, "isotope": "49Ti", "quadrupole_coupling_size_MHz": 9.57, "highest_NQR_line_MHz": 2.05}, "Ir": {"Vzz_1e21_V_per_m2": 23.1, "asymmetry": 0.67, "Vzz_axis": "along a", "isotope": "191Ir", "quadrupole_coupling_size_MHz": 455, "highest_NQR_line_MHz": 244}, "O": {"Vzz_1e21_V_per_m2": -0.83, "asymmetry": 0.12, "isotope": "17O", "quadrupole_coupling_size_MHz": 0.511, "highest_NQR_line_MHz": 0.153}}}, "ground_state": {"method": "r²SCAN", "program": "dft", "energy_above_hull_meV_per_atom": 0, "magnetic_order": "none"}, "notes_on_the_results": {"notes": ["By Löwdin's projections in the DFT code, Ir's d orbitals hold 7.95 electrons, and dxy + dx²−y² − (dxz + dyz)/2 − dz² is +0.04, with z along the axis of Vzz. These counts move charge from anions to cations, so they compare only between sites with like neighbours, and to about 0.03 electron. A positive imbalance makes Vzz more positive, but uneven p orbitals, which aren't counted, often outweigh it.", "The gradient at Ir is less sure than the known error says.", "At Ti1, Ti2 and O, a coarser mesh of k-points may change the gradient by up to a quarter, or by 0.04 × 10²¹ V/m² where it is small."]}, "run_times": {"this_property": ["r²SCAN single point with electric field gradients (10 atoms, 2,916 k-points): 85 s on 4 vCPUs (Intel Xeon).", "r²SCAN single point with electric field gradients on a coarser k-mesh as a check (10 atoms, 1,470 k-points): 1.7 min on 4 vCPUs (Intel Xeon).", "r²SCAN single point (10 atoms, 648 k-points): 27 s on 4 vCPUs (AMD EPYC).", "Together these used 14 vCPU-minutes."]}}